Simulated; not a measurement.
{"formula": "Bi4InSe7", "space_group": "P-3m1", "property": "Bader charges", "method": {"name": "r²SCAN+rVV10, with Bader's analysis of the density", "program": "our DFT code", "known_error": "In our tests on over 100 crystals, our DFT code's and VASP's mean charges of an element differed by 0.01 e in the median, and by about 0.3 e at most, in perchlorates, where our DFT code's match a calculation with all the electrons."}, "notes": ["Sites are numbered by element in the order of the structure's list, and are given only where an element's atoms differ by 0.05 e or more.", "A Bader charge is not an oxidation state: in a salt it's usually smaller, and in an alloy it also counts how the atoms share the space.", "Our own script averages the atoms' charges, and gives any maximum of the density on a bond between two like atoms of a non-metal or metalloid to those atoms.", "Electrons between the atoms, as in an electride, count as an atom's unless the density has a maximum there.", "The values leave out spin–orbit coupling."], "values": {"mean_charges_e": {"Bi": 1.07, "In": 0.98, "Se": -0.75}, "charges_of_unlike_sites_e": {"Bi1": 1.05, "Bi2": 1.1, "Se1": -0.9, "Se2": -0.63, "Se3": -0.66, "Se4": -0.89}, "mean_basin_volumes_Å3": {"Bi": 24.5, "In": 20.0, "Se": 31.7}}, "structure": {"cell": {"a": 4.148, "c": 22.835}, "sites": [["Bi", "2d", "1/3", "2/3", 0.1587], ["Bi", "2d", "1/3", "2/3", 0.4155], ["In", "1a", 0, 0, 0], ["Se", "1b", 0, 0, 0.5], ["Se", "2c", 0, 0, 0.2257], ["Se", "2d", "1/3", "2/3", 0.6525], ["Se", "2d", "1/3", "2/3", 0.929]], "relaxed_in": "r²SCAN+rVV10", "starting_structure": "a calculated one from the Alexandria database"}, "ground_state": {"method": "r²SCAN+rVV10", "program": "our DFT code", "energy_above_hull_meV_per_atom": 39, "magnetic_order": "none"}, "run_times": {"this_property": ["Our DFT code, r²SCAN+rVV10 single point with Bader charges (12 atoms, 288 k-points): 19 s on 16 vCPUs (AMD EPYC)."]}}